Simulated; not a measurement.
{"formula": "Sc10Ge6C", "space_group": "P-31m", "property": "surface energy and work function", "of": {"face": "(1 0 -1 1)", "termination": "Sc, with Ge at 0.48 Å beneath it as cut"}, "method": {"name": "r²SCAN on a slab", "program": "dft", "known_error": "In our r²SCAN tests, work functions were 0.2 eV too low on average and up to 0.7 (37 faces of 16 crystals), and five elements' mean surface energies within 21% of measurement; compounds' are untested."}, "notes": ["The surface stress is rough: in our test on one face of a metal, it went from 0.8 to 1.9 N/m with the mesh and the thickness.", "The cut breaks 24.9 Sc–Ge (2.76 to 3.38 Å) and 16.6 Sc–Sc (2.96 to 3.52 Å) bonds per nm², for the two new faces together.", "The slab is bare and stoichiometric. A learned potential (PET-OMat) chose its cut and starting positions, from which r²SCAN relaxed it. A reconstruction may have been missed, and no other thickness was tried."], "structure": {"cell": {"a": 7.945, "c": 5.927}, "sites": [["Sc", "2c", "1/3", "2/3", 0], ["Sc", "2d", "1/3", "2/3", 0.5], ["Sc", "6k", 0.232, 0, 0.2276], ["Ge", "6k", 0.3988, 0, 0.7515], ["C", "1a", 0, 0, 0]], "relaxed_in": "r²SCAN", "starting_structure": "a guess, made by putting other elements into another crystal's structure, and relaxing or resizing it with learned potentials", "slab": {"atoms": 51, "thickness_A": 13.5, "surface_cell": {"a": 7.94, "b": 9.91, "gamma": 66.4}}}, "values": {"surface_energy_J_per_m2": 1.47, "work_function_eV": 3.12, "tensile_surface_stress_averaged_over_directions_N_per_m": 0.8, "outer_atoms_move_out_from_slab_middle_A": {"Sc": -0.2}}, "ground_state": {"method": "r²SCAN", "program": "dft", "energy_above_hull_meV_per_atom": 0, "magnetic_order": "none"}, "notes_on_the_results": {"notes": ["Another cut of this face gives 1.46 J/m²."]}, "run_times": {"this_property": ["The learned potential PET-OMat, first guess at the structure, which DFT may not use (17 atoms): 12 s on 4 vCPUs (Intel Xeon).", "The learned potential PET-OMat, screening and relaxations of candidate slabs, 3 runs (at most 112 atoms): from 54 s (1 face) to 2.5 min (13 faces) on 16 vCPUs, summing to 4.9 min.", "r²SCAN relaxation in a fixed cell, 5 runs (cell with vacuum): from 14 s (34 atoms, 25 k-points, 5 steps) to 3.7 min (51 atoms, 20 k-points, 6 steps) on 16 vCPUs, summing to 6.1 min.", "r²SCAN single point, 8 runs: from 17 s (34 atoms, 49 k-points, cell with vacuum) to 1.9 min (51 atoms, 42 k-points, cell with vacuum) on 16 vCPUs, summing to 7.8 min.", "Together these used 5.0 vCPU-hours.", "These runs were for 5 cuts of its faces together."]}}